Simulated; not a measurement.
{"formula": "C20H12MnN2O4", "space_group": "C2/c", "property": "altermagnetism and spin splitting", "method": {"name": "r²SCAN+rVV10", "program": "dft", "known_error": "Its classing of a given order agreed with a second analysis for all 137 antiferromagnets in our tests, so it is as sure as the calculated order and structure."}, "notes": ["These values belong to the calculated collinear order, which may well not be the real one, and another order would have others.", "The remaining notes are on the crystal's structure and ground state.", "Without a U, the gap in r²SCAN+rVV10 of a compound with moments on an open d shell can be several times too narrow.", "r²SCAN+rVV10 can choose the wrong magnetic order, or give one to a crystal that really has none."], "caution": "The crystal's structure or ground state is in some doubt; see the notes after the results.", "structure": {"cell": {"a": 17.295, "b": 10.152, "c": 9.158, "beta": 96.09}, "sites": [["N", "8f", 0.057, 0.2344, 0.3645], ["H", "8f", 0.0571, 0.3132, 0.8402], ["H", "8f", 0.1335, 0.1393, 0.515], ["H", "8f", 0.1566, 0.4398, 1.0037], ["H", "8f", 0.1833, 0.1549, 0.7709], ["H", "8f", 0.2037, 0.3432, 0.6041], ["H", "8f", 0.1937, 0.2115, 0.2335], ["Mn", "4e", 0, 0.0491, 0.25], ["C", "8f", 0.0317, 0.3515, 0.3076], ["C", "8f", 0.0317, 0.4059, 0.8006], ["C", "8f", 0.0646, 0.4733, 0.3574], ["C", "8f", 0.1084, 0.0996, 1.0057], ["C", "8f", 0.1163, 0.2344, 0.4687], ["C", "8f", 0.129, 0.4691, 0.4646], ["C", "8f", 0.155, 0.3493, 0.5198], ["C", "8f", 0.182, 0.1765, 1.0025], ["C", "8f", 0.2131, 0.1978, 0.8698], ["C", "8f", 0.2195, 0.2288, 0.1323], ["O", "8f", 0.0652, 0.0876, 0.8869], ["O", "8f", 0.0959, 0.0519, 0.1283]], "relaxed_in": "r²SCAN+rVV10", "starting_structure": "a measured one from the Crystallography Open Database"}, "values": {"is_altermagnet": false, "largest_spin_moment_within_a_sphere_μB": 4.12}, "ground_state": {"method": "r²SCAN+rVV10", "program": "dft", "energy_above_hull_meV_per_atom": 189, "magnetic_order": "antiferromagnetic"}, "notes_on_the_results": {"notes": ["In the calculated order, spins are opposed in all of the Mn–Mn pairs at 4.69 Å. The real crystal's pattern can be another.", "It isn't an altermagnet, since an inversion takes one spin's atoms to the other's, which makes the two spins' bands the same at every k-point. None of the orders that were searched is one.", "The remaining notes are on the crystal's structure and ground state.", "Its volume ends 6% smaller than in the measured structure from which it began."]}}